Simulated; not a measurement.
{"formula": "Ba2Pt6SbP", "space_group": "C2/m", "property": "Mössbauer parameters", "of": {"nucleus": "121Sb"}, "method": {"name": "r²SCAN", "program": "dft", "known_error": "In our tests its isomer shifts missed 16 measured ones by 0.5 mm/s on average, and its quadrupole couplings missed 83 measured ones of various elements, three of them Sb's, by 10% in the median."}, "notes": ["The parameters are for atoms at rest. Velocities are for the γ ray of 37.13 keV. The coupling is eQVzz, for the ground level's tabulated quadrupole moment Q of −543 mb (Stone, IAEA, INDC(NDS)-0833, 2021).", "The isomer shift is against InSb, from the density at the nucleus by a straight line that is fitted to the measured shifts of 16 sites. In our tests that line put InSb itself at +0.47 mm/s, and not at zero. How well it ranks similar crystals hasn't been tested.", "Spin–orbit coupling is left out, which can move the gradients at and beside Pt and Sb. In our tests it moved some heavy elements' by next to nothing, and Bi's in Bi₂Se₃ by over half."], "structure": {"cell": {"a": 11.903, "b": 5.786, "c": 7.992, "beta": 126.19}, "sites": [["Ba", "4i", 0.2555, 0, 0.819], ["Pt", "4i", 0.2563, 0, 0.357], ["Pt", "8j", 0.042, 0.2532, 0.3087], ["Sb", "2a", 0, 0, 0], ["P", "2d", 0, 0.5, 0.5]], "relaxed_in": "r²SCAN", "starting_structure": "a calculated one from the Alexandria database"}, "values": {"sites": {"Sb": {"isomer_shift_mm_per_s": 3.03, "quadrupole_coupling_mm_per_s": 2.43, "Vzz_1e21_V_per_m2": -5.54, "asymmetry": 0.66, "Vzz_axis": "along b"}}}, "ground_state": {"method": "r²SCAN", "program": "dft", "energy_above_hull_meV_per_atom": 60, "magnetic_order": "none"}, "notes_on_the_results": {"notes": ["By Löwdin's projections, Sb's valence shell holds 1.46 s and 3.51 p electrons, of which the p orbital along the axis of Vzz holds 1.20 electrons, and the two across it 1.16 each on average. These counts move charge from anions to cations, so they compare only between sites with like neighbours, and to about 0.03 electron. In our tests an imbalance of under 0.2 electron followed the gradient poorly. In a few test crystals an s electron was worth about −19 mm/s of shift, and a p electron +1."]}, "run_times": {"this_property": ["r²SCAN single point with electric field gradients, 2 runs (10 atoms): 22 s (864 k-points) and 38 s (1,764 k-points) on 16 vCPUs (AMD EPYC).", "r²SCAN single point (10 atoms, 400 k-points): 19 s on 16 vCPUs (AMD EPYC).", "Together these used 21 vCPU-minutes."]}}